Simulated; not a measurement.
{"formula": "ScHf2Zn", "space_group": "I4/mmm", "property": "plasma frequency and Fermi velocity", "method": {"name": "r²SCAN", "program": "The DFT code and BoltzTraP2 26.3.1", "known_error": "In our tests on 28 metals, its plasma frequencies missed the measured ones by 13% in the median and were mostly too high, most of all in the magnets Fe and FeSn, at 1.7 and 2.6 times the measured."}, "notes": ["BoltzTraP2 interpolated the bands from 278 irreducible k-points. The sums over the Fermi surface are at 300 K, without spin–orbit coupling. The plasma frequency is Drude's, unscreened. All electrons are taken to have one mean free path λ, which isn't calculated. Correlations that make electrons heavier are left out.", "These are the figures of the magnetic order that is given, and can change much with that order."], "caution": "The crystal's structure or ground state is in some doubt; see the notes after the results.", "structure": {"cell": {"a": 4.531, "c": 15.937}, "sites": [["Sc", "4e", 0, 0, 0.139], ["Hf", "4c", 0, 0.5, 0], ["Hf", "4e", 0, 0, 0.3651], ["Zn", "4d", 0, 0.5, 0.25]], "relaxed_in": "r²SCAN", "starting_structure": "a calculated one from the Alexandria database"}, "values": {"plasma_frequency_eV": 2.57, "rms_fermi_velocity_1e5_m_per_s": 2.56, "resistivity_times_mean_free_path_1e-16_ohm_m2": 21.4, "lowest_plasma_frequency_eV": 1.58, "highest_plasma_frequency_eV": 2.95, "resistivity_times_mean_free_path_along_best_axis_1e-16_ohm_m2": 17.2, "resistivity_times_mean_free_path_along_worst_axis_1e-16_ohm_m2": 41.5, "spin_polarisation_of_current_percent": -6}, "ground_state": {"method": "r²SCAN", "program": "dft", "energy_above_hull_meV_per_atom": 68, "magnetic_order": "ferromagnetic", "kind_of_order_is_decided_in_this_method": false}, "notes_on_the_results": {"notes": ["The plasma frequency is 2.95 eV in the ab plane and 1.58 along c, with a root mean square of 2.57.", "The resistivity times λ is 17.2 × 10⁻¹⁶ Ω m² in the ab plane and 41.5 along c, with a harmonic mean of 21.4.", "The mean plasma frequency is 1.77 eV for the majority spin and 1.87 eV for the minority spin, which add in squares. In these sums the two spins have 0.31 and 0.48 states per eV and atom, with root-mean-square velocities of 2.82 and 2.38 × 10⁵ m/s. With one relaxation time, the current's spin polarisation is 6%, in favour of the minority spin.", "The remaining notes are on the crystal's structure and ground state.", "The magnetic order is undecided, since the lowest states are too close to rank with confidence. DFT often gives a metal weak moments that the real one lacks, so this one's may not be real."]}, "run_times": {"this_property": ["r²SCAN single point with band energies, 5 runs (8 atoms, 512 k-points, spin-polarised): from 13 s (bands at 48 k-points) to 27 s (bands at 320 k-points) on 16 vCPUs (AMD EPYC), summing to 1.8 min.", "BoltzTraP2, band interpolation and Boltzmann transport, 3 runs (8 atoms): from 7 s (18 bands, 48 irreducible k-points) to 10 s (18 bands, 278 irreducible k-points) on 4 vCPUs (AMD EPYC), summing to 24 s.", "Together these used 30 vCPU-minutes."]}}